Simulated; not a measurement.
{"formula": "La2GeI2", "space_group": "R-3m", "property": "spin–orbit splittings at the band edges", "method": {"name": "r²SCAN with spin–orbit coupling", "program": "dft", "known_error": "In our tests on 11 semiconductors with no atom heavier than tellurium, r²SCAN's split-off energies were typically 5% under the measured ones (in Carrier and Wei, arXiv:cond-mat/0403409), while its gaps are usually too narrow, and its spin splittings have had only one test against measurement (Sakano et al., arXiv:1205.3005)."}, "notes": ["The bands, and so the gap, were made self-consistent with spin–orbit coupling, with no atom moved.", "The crystal has an inversion, which with time reversal keeps every level twofold, so no band's spins are split.", "Coordinates of k are in the reciprocal axes of the conventional cell."], "caution": "The crystal's structure or ground state is in some doubt; see the notes after the results.", "structure": {"cell": {"a": 4.47, "c": 32.493}, "sites": [["La", "6c", 0, 0, 0.3851], ["Ge", "3a", 0, 0, 0], ["I", "6c", 0, 0, 0.2183]], "relaxed_in": "r²SCAN+rVV10", "starting_structure": "a measured one from the Crystallography Open Database"}, "values": {"r²SCAN_gap_without_the_coupling_eV": 0.62, "r²SCAN_gap_with_the_coupling_eV": 0.54, "valence_top_at": "Γ", "conduction_bottom_at": "zone-boundary point k = (0.5, 0, 0.5)", "valence_spin_splitting_meV": 0, "valence_spin_splitting_coefficient_α_eV_Å": 0, "conduction_spin_splitting_meV": 0, "conduction_spin_splitting_coefficient_α_eV_Å": 0}, "ground_state": {"method": "r²SCAN+rVV10", "program": "dft", "energy_above_hull_meV_per_atom": 0, "magnetic_order": "none"}, "notes_on_the_results": {"notes": ["Without the coupling, neither edge is a threefold level that lies clear of the other bands, so no split-off energy is given.", "The remaining notes are on the crystal's structure and ground state.", "At its size, the gap in r²SCAN+rVV10 is typically 20 to 40% too narrow, by our tests, and can be under half the real one."]}, "run_times": {"this_property": ["r²SCAN single point, 2 runs (5 atoms): 6 s (50 k-points) and 8 s (338 k-points) on 4 vCPUs (AMD EPYC).", "r²SCAN single point with band energies, 2 runs (5 atoms, 121 k-points): 9 s (bands at 95 k-points) and 9 s (bands at 34 k-points) on 4 vCPUs (AMD EPYC).", "r²SCAN+SOC single point with band energies (5 atoms, 100 k-points, with a search for the band edges over many further k-points): 8 s on 16 vCPUs (AMD EPYC).", "Together these used 4.3 vCPU-minutes."]}}